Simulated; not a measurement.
{"formula": "VMn6Ga3", "space_group": "P2_1/m", "property": "magnetic ground state among collinear orders", "method": {"name": "r²SCAN", "program": "dft", "known_error": "On metals of V to Ni other than oxides and halides in our tests, it told rightly whether a magnet has a net moment or is an antiferromagnet in 82 of 96, made strong magnets' net moments 14% too large on average, and gave moments to 13 of 22 that have no magnetic order. Its competing phases and elements may have used any of our builds. Put on one zero, their energies agreed within 0.13 meV per atom in nine of ten, but about one magnetic run in fifty ended in another state."}, "notes": ["The moments are spins alone, and a site's is that within a sphere whose radius is about 0.4 of its atom's shortest bond.", "A label such as Mn1 counts that element's sites, in the structure's order.", "Moments that are too large can reverse the polarisation's sign, as they do in iron.", "In our tests r²SCAN made most magnetic metals' net moments too large, a few by over half. A weak moment can be several times too large, and even a large one may not be real.", "r²SCAN's large moments on Mn made several metals' volumes over 5% too large in our tests."], "caution": "Some of these results are doubtful; see the notes after them.", "structure": {"cell": {"a": 7.355, "b": 4.419, "c": 9.349, "beta": 108.7}, "sites": [["V", "2e", 0.0496, 0.25, 0.4013], ["Mn", "2e", 0.1424, 0.25, 0.7005], ["Mn", "2e", 0.3456, 0.25, 0.3077], ["Mn", "2e", 0.5444, 0.25, 0.9093], ["Mn", "2e", 0.7554, 0.25, 0.5081], ["Mn", "2e", 0.849, 0.25, 0.8044], ["Mn", "2e", 0.9425, 0.25, 0.1105], ["Ga", "2e", 0.2344, 0.25, 0.0111], ["Ga", "2e", 0.4467, 0.25, 0.6043], ["Ga", "2e", 0.6533, 0.25, 0.2116]], "relaxed_in": "r²SCAN", "starting_structure": "a calculated one from the Alexandria database"}, "values": {"magnetic_order": "ferrimagnetic", "kind_of_order_is_decided_in_this_method": true, "net_moment_μB_per_formula_unit": 11.33, "magnetisation_T": 0.92, "site_moments_μB": {"V": -2.01, "Mn1": 3.52, "Mn2": 3.54, "Mn3": 3.69, "Mn4": 3.52, "Mn5": -3.82, "Mn6": 3.46, "Ga1": -0.11, "Ga2": -0.1, "Ga3": -0.12}, "spin_polarisation_at_fermi_level_percent": -33, "list_of_orders": [{"order": "the ground state's order (spins opposed in all of the Mn6–V pairs at 2.58 Å, all of the Mn2–V pairs at 2.59 Å, all of the Mn4–V pairs at 2.62 Å, all of the Mn4–Mn5 pairs at 2.63 Å and all of the Mn5–Mn6 pairs at 2.72 Å)", "energy_meV_per_magnetic_atom": -47}, {"order": "spins opposed in all of the Mn6–V pairs at 2.58 Å, all of the Mn2–V pairs at 2.59 Å, all of the Mn4–V pairs at 2.62 Å, all of the Mn4–Mn5 pairs at 2.63 Å and none of the Mn5–Mn6 pairs at 2.72 Å", "energy_meV_per_magnetic_atom": -21}, {"order": "Mn opposed to V (spins opposed in all of the Mn6–V pairs at 2.58 Å, all of the Mn2–V pairs at 2.59 Å, all of the Mn4–V pairs at 2.62 Å, none of the Mn4–Mn5 pairs at 2.63 Å and none of the Mn5–Mn6 pairs at 2.72 Å)", "energy_meV_per_magnetic_atom": 0}]}, "ground_state": {"method": "r²SCAN", "program": "dft", "energy_above_hull_meV_per_atom": 47}, "notes_on_the_results": {"notes": ["By their coarse meshes of k-points, the list's energies can be several meV off.", "The polarisation is averaged over about 0.1 eV, and is negative since it favours the minority spin.", "Spins are opposed in all of the Mn6–V pairs at 2.58 Å and in all of the Mn2–V pairs at 2.59 Å.", "This is the lowest state found from 64 collinear starts. The list's distances and energies, per V or Mn atom, are from rougher runs with fewer k-points, on one structure close to the final one. With the two compared states relaxed and with the full k-points, this state lies 32 meV per V or Mn atom below the state that parallel spins led to. Some spins of a parallel start turned over by themselves, so there is no relaxed parallel state to compare with. The list leaves out further states, from +23 up."]}}